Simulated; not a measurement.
{"formula": "NaAlO2", "space_group": "Pna2_1", "property": "band gap under pressure", "method": {"name": "r²SCAN, from cells of slightly less and more volume with the shape and atoms relaxed, at 0 K", "program": "dft", "known_error": "In our tests of r²SCAN on nine mostly stiff crystals without moments, the gap's dE/d ln V was on average 1.0 eV from the measured one and its dE/dP 7 meV per GPa, though a soft crystal's error per GPa can be many times that."}, "notes": ["The remaining notes are on the crystal's structure and ground state.", "The gap in r²SCAN is typically 20 to 30% too narrow, by our tests."], "values": {"gap_slope_with_pressure_meV_per_GPa": 72.4, "gap_slope_with_log_volume_eV": -6.28, "least_direct_gap_slope_with_log_volume_eV": -6.45, "hydrostatic_bulk_modulus_GPa": 86.7}, "structure": {"cell": {"a": 5.388, "b": 7.007, "c": 5.202}, "sites": [["Na", "4a", 0.0674, 0.1227, 0], ["Al", "4a", 0.0621, 0.6259, 0.0174], ["O", "4a", 0.0333, 0.5785, 0.3487], ["O", "4a", 0.1229, 0.1728, 0.4454]], "relaxed_in": "r²SCAN", "starting_structure": "a calculated one from the Materials Project"}, "ground_state": {"method": "r²SCAN", "program": "dft", "energy_above_hull_meV_per_atom": 0, "band_gap_eV": 4.63, "magnetic_order": "none"}, "notes_on_the_results": {"notes": ["With 2% less and more volume (steps of 0.02 in ln V), and the shape and atoms relaxed, the pressure changes by +1.80 and −1.67 GPa, which is a bulk modulus of 86.7 GPa. Each 1% of volume changes a by 0.42%, b by 0.15% and c by 0.43%.", "The r²SCAN gap changes by +126 meV when squeezed and by −125 meV when stretched, so dE/d ln V is −6.28 eV and dE/dP is 72.4 meV per GPa.", "The least direct gap changes by +129 meV when squeezed and by −129 meV when stretched, so its dE/d ln V is −6.45 eV and its dE/dP is 74.4 meV per GPa."]}, "run_times": {"this_property": ["r²SCAN relaxation in a fixed cell, 8 runs (16 atoms, 200 k-points): from 12 s (3 steps) to 17 s (4 steps) on 16 vCPUs (AMD EPYC), summing to 1.9 min.", "r²SCAN single point with band energies, 3 runs (16 atoms, 54 k-points, bands at 43 k-points): 17 to 19 s each on 4 vCPUs (AMD EPYC), summing to 53 s.", "Together these used 33 vCPU-minutes."]}}